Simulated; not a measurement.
{"material": "amorphous Ta₀.₉Ge₀.₁O₂.₄₅ on GaN", "family": "amorphous insulators on GaN and silicon carbide", "design": {"channel": "GaN", "host": "Ta", "guest": "Ge", "share": 0.1, "nitrogen": 0}, "what": "one periodic stack of amorphous Ta₀.₉Ge₀.₁O₂.₄₅ and GaN(0001), with two interfaces", "formula": "Ga120Ta28Ge3H18N120O85", "method": "Quenched from the melt with the learned potential PET-MAD, and partly relaxed in r²SCAN with the channel's inner planes held. The barriers use this stack's line-up, HSE06 edges for the channel, and dielectric-dependent PBE0 edges for the vibrating glass. The channel is two mirrored halves, whose backs are capped with hydrogen and face each other across a gap.", "check_against_measurements": {"summary": "Barriers for holes were compared with 18 photoemission values from three groups, mostly of simple oxides on GaN. A change of insulator within one group's values was 0.63 eV off, against 1.03 eV for predicting no change, but among the metal oxides alone it was hardly better than predicting no change. Barriers for electrons failed the same check (1.6 eV off, no better than no change), and oxynitrides, the interface's own dipole and the other properties are unchecked.", "properties": {"barrier for holes": {"bar": "missed, with an error in a change of 0.63 eV, where 0.5 was allowed and predicting no change gives 1.03", "least_change_taken_as_resolved": "0.65 eV"}}, "failed": {"barrier for electrons": "an error in a change of 1.63 eV, against a bar of 0.50 and 1.60 for predicting no change"}}, "known_limit": "Against 12 measured cases on GaN and SiC, ten of this method's conduction edges were within about 0.8 eV, as often high as low. MgO's was about 3 eV too low, and that of an oxide of Al and Ti 1.5 eV too high. So a change in the barrier for electrons between insulators was no better than predicting none.", "caveats": ["By our own rule, a cell is partly crystallised if its cations' strongest Bragg peak is over half a perfect crystal's. Glassy ones have 0.15 to 0.4 of it, and some lie between.", "The hybrid's gaps of these glasses can miss those of real films by about 2 eV either way. Silica's is 9.9 eV against a measured 8.9 (Afanas'ev and Stesmans, 2000), and MgO's barriers on GaN are 2.3 eV for holes and 0.1 for electrons, against a measured 1.2 and 2.8 (Supardan and colleagues, 2019)."], "against_photoemission": "This very pair wasn't compared. In the check's Ta₂O₅ on GaN, the insulator's conduction edge over the channel's valence edge is 0.78 eV above one group's measured value, and the barrier for holes is 0.44 eV above one group's measured value. This design may miss by another amount.", "quench_ps": 13.8, "partly_crystallised": false, "strongest_bragg_peak_of_the_cations": 0.359, "barriers_ev": {"electrons": 1.475, "holes": 1.141}, "r2scan_gap_at_one_k_point_ev": 2.429, "largest_force_left_ev_angstrom": 0.062, "structure_from_learned_potential": {"lattice_angstrom": [[9.567, 5.524, 0.0], [-9.567, 5.524, 0.0], [0.0, 0.0, 46.552]], "sites_fractional": [["Ga", 0.9991, 0.4968, 0.6038], ["Ga", 0.1652, 0.8329, 0.6013], ["Ga", 0.9996, 0.9957, 0.6008], ["Ga", 0.161, 0.3299, 0.5999], ["Ga", 0.3325, 0.6691, 0.6024], ["Ga", 0.3278, 0.1685, 0.6038], ["Ga", 0.4977, 0.5022, 0.6039], ["Ga", 0.6684, 0.8338, 0.602], ["Ga", 0.4996, 0.001, 0.6045], ["Ga", 0.6643, 0.331, 0.603], ["Ga", 0.8318, 0.6658, 0.6028], ["Ga", 0.8308, 0.1657, 0.6009], ["N", 0.1647, 0.6649, 0.5892], ["N", 0.3338, 0.0032, 0.5901], ["N", 0.1633, 0.1641, 0.5873], ["N", 0.3294, 0.5002, 0.5893], ["N", 0.5003, 0.8359, 0.5891], ["N", 0.4972, 0.3345, 0.5905], ["N", 0.6653, 0.6649, 0.5886], ["N", 0.8339, 0.9993, 0.5888], ["N", 0.6621, 0.1636, 0.5886], ["N", 0.8323, 0.4983, 0.5901], ["N", 0.9994, 0.8301, 0.588], ["N", 0.996, 0.3326, 0.5874], ["Ga", 0.1662, 0.6657, 0.547], ["Ga", 0.3343, 0.0012, 0.5475], ["Ga", 0.1666, 0.1661, 0.5462], ["Ga", 0.3334, 0.5004, 0.547], ["Ga", 0.5002, 0.8344, 0.5471], ["Ga", 0.4995, 0.3337, 0.5478], ["Ga", 0.6665, 0.6661, 0.547], ["Ga", 0.8334, 0.9999, 0.5467], ["Ga", 0.6654, 0.1659, 0.5469], ["Ga", 0.8334, 0.4997, 0.5476], ["Ga", 0.9998, 0.8326, 0.5464], ["Ga", 0.9993, 0.3336, 0.5463], ["N", 0.0, 0.5, 0.5332], ["N", 0.1667, 0.8333, 0.5332], ["N", 0.0, 0.0, 0.5332], ["N", 0.1667, 0.3333, 0.5332], ["N", 0.3333, 0.6667, 0.5332], ["N", 0.3333, 0.1667, 0.5332], ["N", 0.5, 0.5, 0.5332], ["N", 0.6667, 0.8333, 0.5332], ["N", 0.5, 0.0, 0.5332], ["N", 0.6667, 0.3333, 0.5332], ["N", 0.8333, 0.6667, 0.5332], ["N", 0.8333, 0.1667, 0.5332], ["Ga", 0.0, 0.5, 0.4911], ["Ga", 0.1667, 0.8333, 0.4911], ["Ga", 0.0, 0.0, 0.4911], ["Ga", 0.1667, 0.3333, 0.4911], ["Ga", 0.3333, 0.6667, 0.4911], ["Ga", 0.3333, 0.1667, 0.4911], ["Ga", 0.5, 0.5, 0.4911], ["Ga", 0.6667, 0.8333, 0.4911], ["Ga", 0.5, 0.0, 0.4911], ["Ga", 0.6667, 0.3333, 0.4911], ["Ga", 0.8333, 0.6667, 0.4911], ["Ga", 0.8333, 0.1667, 0.4911], ["N", 0.1667, 0.6667, 0.4774], ["N", 0.3333, 1.0, 0.4774], ["N", 0.1667, 0.1667, 0.4774], ["N", 0.3333, 0.5, 0.4774], ["N", 0.5, 0.8333, 0.4774], ["N", 0.5, 0.3333, 0.4774], ["N", 0.6667, 0.6667, 0.4774], ["N", 0.8333, 1.0, 0.4774], ["N", 0.6667, 0.1667, 0.4774], ["N", 0.8333, 0.5, 0.4774], ["N", 0.0, 0.8333, 0.4774], ["N", 1.0, 0.3333, 0.4774], ["Ga", 0.1667, 0.6667, 0.4353], ["Ga", 0.3333, 1.0, 0.4353], ["Ga", 0.1667, 0.1667, 0.4353], ["Ga", 0.3333, 0.5, 0.4353], ["Ga", 0.5, 0.8333, 0.4353], ["Ga", 0.5, 0.3333, 0.4353], ["Ga", 0.6667, 0.6667, 0.4353], ["Ga", 0.8333, 1.0, 0.4353], ["Ga", 0.6667, 0.1667, 0.4353], ["Ga", 0.8333, 0.5, 0.4353], ["Ga", 0.0, 0.8333, 0.4353], ["Ga", 1.0, 0.3333, 0.4353], ["N", 0.0, 0.5, 0.4216], ["N", 0.1667, 0.8333, 0.4216], ["N", 0.0, 0.0, 0.4216], ["N", 0.1667, 0.3333, 0.4216], ["N", 0.3333, 0.6667, 0.4216], ["N", 0.3333, 0.1667, 0.4216], ["N", 0.5, 0.5, 0.4216], ["N", 0.6667, 0.8333, 0.4216], ["N", 0.5, 0.0, 0.4216], ["N", 0.6667, 0.3333, 0.4216], ["N", 0.8333, 0.6667, 0.4216], ["N", 0.8333, 0.1667, 0.4216], ["Ga", 0.0, 0.5, 0.3796], ["Ga", 0.1667, 0.8333, 0.3796], ["Ga", 0.0, 0.0, 0.3796], ["Ga", 0.1667, 0.3333, 0.3796], ["Ga", 0.3333, 0.6667, 0.3796], ["Ga", 0.3333, 0.1667, 0.3796], ["Ga", 0.5, 0.5, 0.3796], ["Ga", 0.6667, 0.8333, 0.3796], ["Ga", 0.5, 0.0, 0.3796], ["Ga", 0.6667, 0.3333, 0.3796], ["Ga", 0.8333, 0.6667, 0.3796], ["Ga", 0.8333, 0.1667, 0.3796], ["N", 0.1667, 0.6667, 0.3658], ["N", 0.3333, 1.0, 0.3658], ["N", 0.1667, 0.1667, 0.3658], ["N", 0.3333, 0.5, 0.3658], ["N", 0.5, 0.8333, 0.3658], ["N", 0.5, 0.3333, 0.3658], ["N", 0.6667, 0.6667, 0.3658], ["N", 0.8333, 1.0, 0.3658], ["N", 0.6667, 0.1667, 0.3658], ["N", 0.8333, 0.5, 0.3658], ["N", 0.0, 0.8333, 0.3658], ["N", 1.0, 0.3333, 0.3658], ["H", 0.3333, 1.0, 0.3439], ["H", 0.1667, 0.1667, 0.3439], ["H", 0.3333, 0.5, 0.3439], ["H", 0.5, 0.8333, 0.3439], ["H", 0.6667, 0.6667, 0.3439], ["H", 0.6667, 0.1667, 0.3439], ["H", 0.8333, 0.5, 0.3439], ["H", 0.0, 0.8333, 0.3439], ["H", 1.0, 0.3333, 0.3439], ["Ga", 0.0008, 0.5016, 0.0021], ["Ga", 0.1699, 0.8339, 0.0006], ["Ga", 0.0012, 0.0101, 0.9979], ["Ga", 0.1657, 0.3369, 0.0023], ["Ga", 0.3334, 0.6667, 0.001], ["Ga", 0.3267, 0.1624, 0.9983], ["Ga", 0.4965, 0.4998, 0.9999], ["Ga", 0.6689, 0.8323, 0.9979], ["Ga", 0.5008, 0.0055, 0.0008], ["Ga", 0.6685, 0.3378, 0.0018], ["Ga", 0.8295, 0.6658, 0.9978], ["Ga", 0.8293, 0.169, 0.0001], ["N", 0.1678, 0.6678, 0.015], ["N", 0.3325, 0.0021, 0.0145], ["N", 0.1671, 0.1694, 0.014], ["N", 0.3342, 0.5027, 0.0154], ["N", 0.5033, 0.8366, 0.012], ["N", 0.4948, 0.3305, 0.0124], ["N", 0.6658, 0.6656, 0.0131], ["N", 0.8317, 0.0012, 0.0126], ["N", 0.6649, 0.1697, 0.0153], ["N", 0.8352, 0.5062, 0.0146], ["N", 0.9989, 0.8371, 0.0104], ["N", 0.9964, 0.3329, 0.0144], ["Ga", 0.1672, 0.667, 0.0563], ["Ga", 0.3336, 0.0008, 0.0559], ["Ga", 0.1671, 0.1666, 0.0557], ["Ga", 0.3339, 0.5006, 0.0564], ["Ga", 0.5011, 0.834, 0.055], ["Ga", 0.4985, 0.3325, 0.0551], ["Ga", 0.6668, 0.6666, 0.0552], ["Ga", 0.8331, 0.0, 0.0549], ["Ga", 0.6667, 0.167, 0.0563], ["Ga", 0.8337, 0.5014, 0.0561], ["Ga", 0.9995, 0.8339, 0.0545], ["Ga", 0.9991, 0.333, 0.0561], ["N", 0.0, 0.5, 0.0695], ["N", 0.1667, 0.8333, 0.0695], ["N", 0.0, 0.0, 0.0695], ["N", 0.1667, 0.3333, 0.0695], ["N", 0.3333, 0.6667, 0.0695], ["N", 0.3333, 0.1667, 0.0695], ["N", 0.5, 0.5, 0.0695], ["N", 0.6667, 0.8333, 0.0695], ["N", 0.5, 0.0, 0.0695], ["N", 0.6667, 0.3333, 0.0695], ["N", 0.8333, 0.6667, 0.0695], ["N", 0.8333, 0.1667, 0.0695], ["Ga", 0.0, 0.5, 0.1116], ["Ga", 0.1667, 0.8333, 0.1116], ["Ga", 0.0, 0.0, 0.1116], ["Ga", 0.1667, 0.3333, 0.1116], ["Ga", 0.3333, 0.6667, 0.1116], ["Ga", 0.3333, 0.1667, 0.1116], ["Ga", 0.5, 0.5, 0.1116], ["Ga", 0.6667, 0.8333, 0.1116], ["Ga", 0.5, 0.0, 0.1116], ["Ga", 0.6667, 0.3333, 0.1116], ["Ga", 0.8333, 0.6667, 0.1116], ["Ga", 0.8333, 0.1667, 0.1116], ["N", 0.1667, 0.6667, 0.1253], ["N", 0.3333, 1.0, 0.1253], ["N", 0.1667, 0.1667, 0.1253], ["N", 0.3333, 0.5, 0.1253], ["N", 0.5, 0.8333, 0.1253], ["N", 0.5, 0.3333, 0.1253], ["N", 0.6667, 0.6667, 0.1253], ["N", 0.8333, 1.0, 0.1253], ["N", 0.6667, 0.1667, 0.1253], ["N", 0.8333, 0.5, 0.1253], ["N", 0.0, 0.8333, 0.1253], ["N", 1.0, 0.3333, 0.1253], ["Ga", 0.1667, 0.6667, 0.1674], ["Ga", 0.3333, 1.0, 0.1674], ["Ga", 0.1667, 0.1667, 0.1674], ["Ga", 0.3333, 0.5, 0.1674], ["Ga", 0.5, 0.8333, 0.1674], ["Ga", 0.5, 0.3333, 0.1674], ["Ga", 0.6667, 0.6667, 0.1674], ["Ga", 0.8333, 1.0, 0.1674], ["Ga", 0.6667, 0.1667, 0.1674], ["Ga", 0.8333, 0.5, 0.1674], ["Ga", 0.0, 0.8333, 0.1674], ["Ga", 1.0, 0.3333, 0.1674], ["N", 0.0, 0.5, 0.1811], ["N", 0.1667, 0.8333, 0.1811], ["N", 0.0, 0.0, 0.1811], ["N", 0.1667, 0.3333, 0.1811], ["N", 0.3333, 0.6667, 0.1811], ["N", 0.3333, 0.1667, 0.1811], ["N", 0.5, 0.5, 0.1811], ["N", 0.6667, 0.8333, 0.1811], ["N", 0.5, 0.0, 0.1811], ["N", 0.6667, 0.3333, 0.1811], ["N", 0.8333, 0.6667, 0.1811], ["N", 0.8333, 0.1667, 0.1811], ["Ga", 0.0, 0.5, 0.2232], ["Ga", 0.1667, 0.8333, 0.2232], ["Ga", 0.0, 0.0, 0.2232], ["Ga", 0.1667, 0.3333, 0.2232], ["Ga", 0.3333, 0.6667, 0.2232], ["Ga", 0.3333, 0.1667, 0.2232], ["Ga", 0.5, 0.5, 0.2232], ["Ga", 0.6667, 0.8333, 0.2232], ["Ga", 0.5, 0.0, 0.2232], ["Ga", 0.6667, 0.3333, 0.2232], ["Ga", 0.8333, 0.6667, 0.2232], ["Ga", 0.8333, 0.1667, 0.2232], ["N", 0.1667, 0.6667, 0.2369], ["N", 0.3333, 1.0, 0.2369], ["N", 0.1667, 0.1667, 0.2369], ["N", 0.3333, 0.5, 0.2369], ["N", 0.5, 0.8333, 0.2369], ["N", 0.5, 0.3333, 0.2369], ["N", 0.6667, 0.6667, 0.2369], ["N", 0.8333, 1.0, 0.2369], ["N", 0.6667, 0.1667, 0.2369], ["N", 0.8333, 0.5, 0.2369], ["N", 0.0, 0.8333, 0.2369], ["N", 1.0, 0.3333, 0.2369], ["H", 0.3333, 1.0, 0.2588], ["H", 0.1667, 0.1667, 0.2588], ["H", 0.3333, 0.5, 0.2588], ["H", 0.5, 0.8333, 0.2588], ["H", 0.6667, 0.6667, 0.2588], ["H", 0.6667, 0.1667, 0.2588], ["H", 0.8333, 0.5, 0.2588], ["H", 0.0, 0.8333, 0.2588], ["H", 1.0, 0.3333, 0.2588], ["O", 0.9497, 0.0038, 0.689], ["Ta", 0.192, 0.6736, 0.9353], ["O", 0.1761, 0.9795, 0.9093], ["O", 0.4428, 0.3177, 0.7344], ["Ta", 0.7391, 0.754, 0.9248], ["O", 0.9719, 0.8743, 0.859], ["O", 0.0085, 0.5338, 0.9627], ["Ta", 0.8815, 0.3737, 0.7494], ["O", 0.0075, 0.978, 0.6412], ["O", 0.5947, 0.4648, 0.7938], ["O", 0.9168, 0.5233, 0.7227], ["O", 0.2292, 0.1657, 0.6973], ["Ta", 0.0855, 0.6903, 0.7255], ["O", 0.8763, 0.2171, 0.8636], ["O", 0.0165, 0.1421, 0.8941], ["O", 0.3427, 0.5082, 0.7618], ["O", 0.2675, 0.0392, 0.7495], ["Ta", 0.7474, 0.0247, 0.8767], ["O", 0.2477, 0.5944, 0.8064], ["O", 0.0207, 0.4821, 0.6429], ["O", 0.8201, 0.9697, 0.843], ["O", 0.3239, 0.2904, 0.7899], ["Ta", 0.876, 0.8531, 0.8217], ["Ta", 0.168, 0.6402, 0.8397], ["O", 0.3234, 0.6847, 0.8623], ["O", 0.7338, 0.8494, 0.7962], ["O", 0.3691, 0.7102, 0.6426], ["Ta", 0.6538, 0.4668, 0.8313], ["O", 0.6529, 0.2982, 0.6418], ["O", 0.9026, 0.2186, 0.7385], ["O", 0.4765, 0.7622, 0.7447], ["Ta", 0.4432, 0.5981, 0.8681], ["O", 0.5423, 0.1966, 0.6979], ["O", 0.6927, 0.8114, 0.9588], ["O", 0.2061, 0.5338, 0.9148], ["O", 0.8337, 0.2881, 0.6868], ["Ta", 0.6466, 0.1749, 0.6697], ["O", 0.2111, 0.6983, 0.6942], ["O", 0.5914, 0.9766, 0.8553], ["O", 0.4576, 0.8357, 0.7953], ["O", 0.3039, 0.0237, 0.8069], ["Ge", 0.86, 0.519, 0.9424], ["O", 0.2189, 0.8349, 0.9626], ["O", 0.1348, 0.7471, 0.8086], ["O", 0.4878, 0.6074, 0.9077], ["O", 0.0473, 0.4525, 0.8478], ["O", 0.928, 0.4002, 0.7894], ["Ta", 0.0858, 0.2702, 0.8581], ["Ta", 0.1657, 0.8805, 0.7802], ["O", 0.4834, 0.5271, 0.6426], ["Ta", 0.6171, 0.7568, 0.7237], ["O", 0.707, 0.0949, 0.9098], ["Ta", 0.9987, 0.7892, 0.8906], ["Ta", 0.3171, 0.468, 0.9378], ["O", 0.5053, 0.0488, 0.9618], ["O", 0.0159, 0.6599, 0.9209], ["O", 0.496, 0.1526, 0.9163], ["O", 0.49, 0.7081, 0.6913], ["Ta", 0.1245, 0.1494, 0.6633], ["O", 0.6985, 0.3664, 0.9629], ["Ta", 0.3569, 0.1326, 0.7167], ["Ge", 0.9679, 0.3212, 0.6584], ["O", 0.1123, 0.2881, 0.6385], ["Ta", 0.4658, 0.4397, 0.7635], ["O", 0.1762, 0.3709, 0.964], ["Ta", 0.8634, 0.2874, 0.8226], ["Ta", 0.616, 0.902, 0.8166], ["O", 0.6763, 0.0265, 0.6898], ["Ta", 0.3123, 0.8364, 0.6667], ["O", 0.4842, 0.2748, 0.8364], ["O", 0.5571, 0.5143, 0.8584], ["O", 0.6695, 0.8259, 0.6414], ["O", 0.7955, 0.1812, 0.9623], ["O", 0.0158, 0.7759, 0.6944], ["O", 0.019, 0.7748, 0.7528], ["O", 0.7718, 0.9362, 0.7316], ["O", 0.1284, 0.5581, 0.7485], ["O", 0.0895, 0.7195, 0.8667], ["O", 0.7342, 0.7275, 0.6935], ["Ta", 0.3085, 0.6633, 0.7691], ["O", 0.2716, 0.4245, 0.8623], ["O", 0.2585, 0.8057, 0.7545], ["O", 0.7057, 0.8552, 0.8968], ["O", 0.85, 0.6887, 0.6416], ["O", 0.765, 0.3825, 0.8364], ["O", 0.0202, 0.0787, 0.9603], ["O", 0.8037, 0.3825, 0.917], ["O", 0.9321, 0.8888, 0.9217], ["O", 0.7259, 0.1137, 0.8093], ["O", 0.1854, 0.8268, 0.641], ["Ta", 0.1073, 0.1024, 0.9253], ["O", 0.495, 0.0023, 0.6464], ["O", 0.1712, 0.1605, 0.8477], ["O", 0.0337, 0.2503, 0.6857], ["O", 0.4698, 0.4999, 0.9609], ["O", 0.2612, 0.2896, 0.9199], ["O", 0.8086, 0.6408, 0.9564], ["O", 0.8015, 0.6589, 0.8256], ["O", 0.0224, 0.2461, 0.8204], ["O", 0.3203, 0.9693, 0.6931], ["O", 0.6076, 0.6087, 0.745], ["Ge", 0.5158, 0.6874, 0.6555], ["O", 0.3147, 0.8367, 0.9149], ["Ta", 0.6808, 0.207, 0.9365], ["Ta", 0.3455, 0.0071, 0.9351], ["Ta", 0.3102, 0.182, 0.8209], ["O", 0.8239, 0.1757, 0.6403], ["O", 0.0312, 0.9339, 0.798], ["O", 0.5559, 0.7337, 0.8402], ["O", 0.2789, 0.1731, 0.6417], ["Ta", 0.897, 0.8093, 0.6728], ["O", 0.804, 0.6575, 0.8974], ["Ta", 0.8514, 0.097, 0.7067], ["O", 0.2804, 0.1099, 0.9588], ["O", 0.7021, 0.3017, 0.7525], ["O", 0.319, 0.6485, 0.9613]]}, "structure_after_r2scan": {"lattice_angstrom": [[9.567, 5.524, 0.0], [-9.567, 5.524, 0.0], [0.0, 0.0, 46.552]], "sites_fractional": [["Ga", 0.0022, 0.4967, 0.6035], ["Ga", 0.167, 0.8323, 0.6012], ["Ga", 0.0009, 0.9951, 0.6012], ["Ga", 0.1628, 0.3292, 0.6004], ["Ga", 0.3338, 0.6678, 0.6028], ["Ga", 0.3296, 0.1674, 0.6035], ["Ga", 0.4992, 0.501, 0.6036], ["Ga", 0.6691, 0.8325, 0.6024], ["Ga", 0.5018, 0.9999, 0.6049], ["Ga", 0.6644, 0.3296, 0.6028], ["Ga", 0.8338, 0.6648, 0.6027], ["Ga", 0.8322, 0.1656, 0.6007], ["N", 0.1671, 0.665, 0.5891], ["N", 0.3361, 0.0024, 0.5901], ["N", 0.1642, 0.1633, 0.5875], ["N", 0.3305, 0.4995, 0.5893], ["N", 0.5013, 0.8349, 0.5892], ["N", 0.498, 0.3336, 0.59], ["N", 0.6675, 0.6645, 0.5886], ["N", 0.835, 0.9986, 0.589], ["N", 0.6632, 0.1625, 0.5885], ["N", 0.8338, 0.4967, 0.5901], ["N", 0.0011, 0.8301, 0.588], ["N", 0.9981, 0.3316, 0.5874], ["Ga", 0.1667, 0.6659, 0.5471], ["Ga", 0.3347, 0.0011, 0.5476], ["Ga", 0.1665, 0.1662, 0.5463], ["Ga", 0.3333, 0.5004, 0.5471], ["Ga", 0.5003, 0.8343, 0.5473], ["Ga", 0.4995, 0.3336, 0.5476], ["Ga", 0.6668, 0.6662, 0.5471], ["Ga", 0.8335, 0.9997, 0.5469], ["Ga", 0.6654, 0.1656, 0.5469], ["Ga", 0.8336, 0.4995, 0.5476], ["Ga", 1.0, 0.8327, 0.5465], ["Ga", 0.9998, 0.3335, 0.5463], ["N", 0.0, 0.5, 0.5332], ["N", 0.1667, 0.8333, 0.5332], ["N", 0.0, 0.0, 0.5332], ["N", 0.1667, 0.3333, 0.5332], ["N", 0.3333, 0.6667, 0.5332], ["N", 0.3333, 0.1667, 0.5332], ["N", 0.5, 0.5, 0.5332], ["N", 0.6667, 0.8333, 0.5332], ["N", 0.5, 0.0, 0.5332], ["N", 0.6667, 0.3333, 0.5332], ["N", 0.8333, 0.6667, 0.5332], ["N", 0.8333, 0.1667, 0.5332], ["Ga", 0.0, 0.5, 0.4911], ["Ga", 0.1667, 0.8333, 0.4911], ["Ga", 0.0, 0.0, 0.4911], ["Ga", 0.1667, 0.3333, 0.4911], ["Ga", 0.3333, 0.6667, 0.4911], ["Ga", 0.3333, 0.1667, 0.4911], ["Ga", 0.5, 0.5, 0.4911], ["Ga", 0.6667, 0.8333, 0.4911], ["Ga", 0.5, 0.0, 0.4911], ["Ga", 0.6667, 0.3333, 0.4911], ["Ga", 0.8333, 0.6667, 0.4911], ["Ga", 0.8333, 0.1667, 0.4911], ["N", 0.1667, 0.6667, 0.4774], ["N", 0.3333, 1.0, 0.4774], ["N", 0.1667, 0.1667, 0.4774], ["N", 0.3333, 0.5, 0.4774], ["N", 0.5, 0.8333, 0.4774], ["N", 0.5, 0.3333, 0.4774], ["N", 0.6667, 0.6667, 0.4774], ["N", 0.8333, 1.0, 0.4774], ["N", 0.6667, 0.1667, 0.4774], ["N", 0.8333, 0.5, 0.4774], ["N", 0.0, 0.8333, 0.4774], ["N", 1.0, 0.3333, 0.4774], ["Ga", 0.1667, 0.6667, 0.4353], ["Ga", 0.3333, 1.0, 0.4353], ["Ga", 0.1667, 0.1667, 0.4353], ["Ga", 0.3333, 0.5, 0.4353], ["Ga", 0.5, 0.8333, 0.4353], ["Ga", 0.5, 0.3333, 0.4353], ["Ga", 0.6667, 0.6667, 0.4353], ["Ga", 0.8333, 1.0, 0.4353], ["Ga", 0.6667, 0.1667, 0.4353], ["Ga", 0.8333, 0.5, 0.4353], ["Ga", 0.0, 0.8333, 0.4353], ["Ga", 1.0, 0.3333, 0.4353], ["N", 0.0, 0.5, 0.4216], ["N", 0.1667, 0.8333, 0.4216], ["N", 0.0, 0.0, 0.4216], ["N", 0.1667, 0.3333, 0.4216], ["N", 0.3333, 0.6667, 0.4216], ["N", 0.3333, 0.1667, 0.4216], ["N", 0.5, 0.5, 0.4216], ["N", 0.6667, 0.8333, 0.4216], ["N", 0.5, 0.0, 0.4216], ["N", 0.6667, 0.3333, 0.4216], ["N", 0.8333, 0.6667, 0.4216], ["N", 0.8333, 0.1667, 0.4216], ["Ga", 0.0, 0.5, 0.3796], ["Ga", 0.1667, 0.8333, 0.3796], ["Ga", 0.0, 0.0, 0.3796], ["Ga", 0.1667, 0.3333, 0.3796], ["Ga", 0.3333, 0.6667, 0.3796], ["Ga", 0.3333, 0.1667, 0.3796], ["Ga", 0.5, 0.5, 0.3796], ["Ga", 0.6667, 0.8333, 0.3796], ["Ga", 0.5, 0.0, 0.3796], ["Ga", 0.6667, 0.3333, 0.3796], ["Ga", 0.8333, 0.6667, 0.3796], ["Ga", 0.8333, 0.1667, 0.3796], ["N", 0.1667, 0.6667, 0.3658], ["N", 0.3333, 1.0, 0.3658], ["N", 0.1667, 0.1667, 0.3658], ["N", 0.3333, 0.5, 0.3658], ["N", 0.5, 0.8333, 0.3658], ["N", 0.5, 0.3333, 0.3658], ["N", 0.6667, 0.6667, 0.3658], ["N", 0.8333, 1.0, 0.3658], ["N", 0.6667, 0.1667, 0.3658], ["N", 0.8333, 0.5, 0.3658], ["N", 0.0, 0.8333, 0.3658], ["N", 1.0, 0.3333, 0.3658], ["H", 0.3333, 1.0, 0.3439], ["H", 0.1667, 0.1667, 0.3439], ["H", 0.3333, 0.5, 0.3439], ["H", 0.5, 0.8333, 0.3439], ["H", 0.6667, 0.6667, 0.3439], ["H", 0.6667, 0.1667, 0.3439], ["H", 0.8333, 0.5, 0.3439], ["H", 0.0, 0.8333, 0.3439], ["H", 1.0, 0.3333, 0.3439], ["Ga", 0.0022, 0.5018, 0.0023], ["Ga", 0.1711, 0.8339, 0.0006], ["Ga", 0.0014, 0.0097, 0.9987], ["Ga", 0.167, 0.3367, 0.0023], ["Ga", 0.3345, 0.6665, 0.0013], ["Ga", 0.3271, 0.1616, 0.9984], ["Ga", 0.4978, 0.4999, 0.9998], ["Ga", 0.6703, 0.8322, 0.9981], ["Ga", 0.5024, 0.0057, 0.0012], ["Ga", 0.6694, 0.3375, 0.0019], ["Ga", 0.8308, 0.6656, 0.9982], ["Ga", 0.8302, 0.1685, 0.0001], ["N", 0.1693, 0.6681, 0.0151], ["N", 0.3337, 0.002, 0.0145], ["N", 0.1685, 0.1695, 0.0141], ["N", 0.3356, 0.5026, 0.0154], ["N", 0.5045, 0.8366, 0.0122], ["N", 0.4957, 0.3303, 0.0123], ["N", 0.6669, 0.6652, 0.0133], ["N", 0.8323, 0.0011, 0.013], ["N", 0.6662, 0.1701, 0.0154], ["N", 0.8364, 0.506, 0.0147], ["N", 0.0002, 0.8371, 0.0107], ["N", 0.9979, 0.333, 0.0144], ["Ga", 0.1673, 0.667, 0.0564], ["Ga", 0.3336, 0.0009, 0.0559], ["Ga", 0.1674, 0.1668, 0.0558], ["Ga", 0.334, 0.5005, 0.0564], ["Ga", 0.5013, 0.834, 0.0551], ["Ga", 0.4985, 0.3324, 0.055], ["Ga", 0.6668, 0.6664, 0.0553], ["Ga", 0.833, 0.0, 0.0551], ["Ga", 0.6668, 0.1671, 0.0564], ["Ga", 0.8338, 0.5014, 0.0561], ["Ga", 0.9996, 0.8337, 0.0545], ["Ga", 0.9993, 0.3329, 0.0561], ["N", 0.0, 0.5, 0.0695], ["N", 0.1667, 0.8333, 0.0695], ["N", 0.0, 0.0, 0.0695], ["N", 0.1667, 0.3333, 0.0695], ["N", 0.3333, 0.6667, 0.0695], ["N", 0.3333, 0.1667, 0.0695], ["N", 0.5, 0.5, 0.0695], ["N", 0.6667, 0.8333, 0.0695], ["N", 0.5, 0.0, 0.0695], ["N", 0.6667, 0.3333, 0.0695], ["N", 0.8333, 0.6667, 0.0695], ["N", 0.8333, 0.1667, 0.0695], ["Ga", 0.0, 0.5, 0.1116], ["Ga", 0.1667, 0.8333, 0.1116], ["Ga", 0.0, 0.0, 0.1116], ["Ga", 0.1667, 0.3333, 0.1116], ["Ga", 0.3333, 0.6667, 0.1116], ["Ga", 0.3333, 0.1667, 0.1116], ["Ga", 0.5, 0.5, 0.1116], ["Ga", 0.6667, 0.8333, 0.1116], ["Ga", 0.5, 0.0, 0.1116], ["Ga", 0.6667, 0.3333, 0.1116], ["Ga", 0.8333, 0.6667, 0.1116], ["Ga", 0.8333, 0.1667, 0.1116], ["N", 0.1667, 0.6667, 0.1253], ["N", 0.3333, 1.0, 0.1253], ["N", 0.1667, 0.1667, 0.1253], ["N", 0.3333, 0.5, 0.1253], ["N", 0.5, 0.8333, 0.1253], ["N", 0.5, 0.3333, 0.1253], ["N", 0.6667, 0.6667, 0.1253], ["N", 0.8333, 1.0, 0.1253], ["N", 0.6667, 0.1667, 0.1253], ["N", 0.8333, 0.5, 0.1253], ["N", 0.0, 0.8333, 0.1253], ["N", 1.0, 0.3333, 0.1253], ["Ga", 0.1667, 0.6667, 0.1674], ["Ga", 0.3333, 1.0, 0.1674], ["Ga", 0.1667, 0.1667, 0.1674], ["Ga", 0.3333, 0.5, 0.1674], ["Ga", 0.5, 0.8333, 0.1674], ["Ga", 0.5, 0.3333, 0.1674], ["Ga", 0.6667, 0.6667, 0.1674], ["Ga", 0.8333, 1.0, 0.1674], ["Ga", 0.6667, 0.1667, 0.1674], ["Ga", 0.8333, 0.5, 0.1674], ["Ga", 0.0, 0.8333, 0.1674], ["Ga", 1.0, 0.3333, 0.1674], ["N", 0.0, 0.5, 0.1811], ["N", 0.1667, 0.8333, 0.1811], ["N", 0.0, 0.0, 0.1811], ["N", 0.1667, 0.3333, 0.1811], ["N", 0.3333, 0.6667, 0.1811], ["N", 0.3333, 0.1667, 0.1811], ["N", 0.5, 0.5, 0.1811], ["N", 0.6667, 0.8333, 0.1811], ["N", 0.5, 0.0, 0.1811], ["N", 0.6667, 0.3333, 0.1811], ["N", 0.8333, 0.6667, 0.1811], ["N", 0.8333, 0.1667, 0.1811], ["Ga", 0.0, 0.5, 0.2232], ["Ga", 0.1667, 0.8333, 0.2232], ["Ga", 0.0, 0.0, 0.2232], ["Ga", 0.1667, 0.3333, 0.2232], ["Ga", 0.3333, 0.6667, 0.2232], ["Ga", 0.3333, 0.1667, 0.2232], ["Ga", 0.5, 0.5, 0.2232], ["Ga", 0.6667, 0.8333, 0.2232], ["Ga", 0.5, 0.0, 0.2232], ["Ga", 0.6667, 0.3333, 0.2232], ["Ga", 0.8333, 0.6667, 0.2232], ["Ga", 0.8333, 0.1667, 0.2232], ["N", 0.1667, 0.6667, 0.2369], ["N", 0.3333, 1.0, 0.2369], ["N", 0.1667, 0.1667, 0.2369], ["N", 0.3333, 0.5, 0.2369], ["N", 0.5, 0.8333, 0.2369], ["N", 0.5, 0.3333, 0.2369], ["N", 0.6667, 0.6667, 0.2369], ["N", 0.8333, 1.0, 0.2369], ["N", 0.6667, 0.1667, 0.2369], ["N", 0.8333, 0.5, 0.2369], ["N", 0.0, 0.8333, 0.2369], ["N", 1.0, 0.3333, 0.2369], ["H", 0.3333, 1.0, 0.2588], ["H", 0.1667, 0.1667, 0.2588], ["H", 0.3333, 0.5, 0.2588], ["H", 0.5, 0.8333, 0.2588], ["H", 0.6667, 0.6667, 0.2588], ["H", 0.6667, 0.1667, 0.2588], ["H", 0.8333, 0.5, 0.2588], ["H", 0.0, 0.8333, 0.2588], ["H", 1.0, 0.3333, 0.2588], ["O", 0.9734, 0.9971, 0.6912], ["Ta", 0.1967, 0.6719, 0.9356], ["O", 0.1839, 0.9794, 0.9098], ["O", 0.4522, 0.3192, 0.7344], ["Ta", 0.7477, 0.7556, 0.9256], ["O", 0.9769, 0.8714, 0.8602], ["O", 0.0128, 0.5334, 0.9629], ["Ta", 0.8758, 0.3611, 0.7491], ["O", 0.0086, 0.9765, 0.6415], ["O", 0.6128, 0.4566, 0.7945], ["O", 0.9314, 0.5231, 0.7257], ["O", 0.243, 0.1799, 0.6972], ["Ta", 0.1058, 0.6873, 0.7264], ["O", 0.9033, 0.2276, 0.8643], ["O", 0.0208, 0.1301, 0.8952], ["O", 0.367, 0.5115, 0.7667], ["O", 0.2762, 0.0419, 0.7489], ["Ta", 0.7713, 0.0359, 0.8779], ["O", 0.2623, 0.6084, 0.807], ["O", 0.0364, 0.4843, 0.6419], ["O", 0.8438, 0.9808, 0.8434], ["O", 0.3399, 0.2815, 0.7912], ["Ta", 0.8879, 0.8544, 0.8223], ["Ta", 0.1774, 0.6562, 0.8394], ["O", 0.3303, 0.6819, 0.8627], ["O", 0.7469, 0.8511, 0.7973], ["O", 0.3718, 0.7075, 0.6432], ["Ta", 0.6645, 0.466, 0.8327], ["O", 0.6431, 0.2923, 0.6412], ["O", 0.911, 0.2135, 0.7383], ["O", 0.495, 0.7594, 0.7452], ["Ta", 0.4492, 0.6015, 0.8679], ["O", 0.5499, 0.1919, 0.6982], ["O", 0.698, 0.8114, 0.9595], ["O", 0.2117, 0.5333, 0.9151], ["O", 0.8409, 0.3198, 0.684], ["Ta", 0.6613, 0.1847, 0.6695], ["O", 0.2329, 0.7054, 0.6951], ["O", 0.6143, 0.9875, 0.8567], ["O", 0.4804, 0.8443, 0.7961], ["O", 0.3234, 0.0174, 0.8059], ["Ge", 0.8652, 0.5199, 0.9425], ["O", 0.2208, 0.8342, 0.9627], ["O", 0.1324, 0.7496, 0.8083], ["O", 0.4946, 0.6099, 0.9074], ["O", 0.0408, 0.4787, 0.8447], ["O", 0.9279, 0.3991, 0.7882], ["Ta", 0.102, 0.2543, 0.8585], ["Ta", 0.1738, 0.8843, 0.7793], ["O", 0.4841, 0.5218, 0.6423], ["Ta", 0.6291, 0.7418, 0.7242], ["O", 0.7224, 0.1081, 0.9092], ["Ta", 0.0094, 0.7939, 0.892], ["Ta", 0.3216, 0.4661, 0.9377], ["O", 0.5084, 0.0485, 0.9622], ["O", 0.0205, 0.6569, 0.9207], ["O", 0.5001, 0.1515, 0.9164], ["O", 0.4997, 0.6929, 0.6922], ["Ta", 0.1306, 0.1482, 0.6635], ["O", 0.7028, 0.3663, 0.9631], ["Ta", 0.3655, 0.1367, 0.7161], ["Ge", 0.9711, 0.3233, 0.6587], ["O", 0.1173, 0.2867, 0.639], ["Ta", 0.4798, 0.433, 0.7653], ["O", 0.1816, 0.3691, 0.9639], ["Ta", 0.8842, 0.301, 0.8237], ["Ta", 0.636, 0.9129, 0.818], ["O", 0.7069, 0.0415, 0.6902], ["Ta", 0.3191, 0.8417, 0.6661], ["O", 0.4989, 0.2671, 0.8378], ["O", 0.5529, 0.507, 0.8568], ["O", 0.6685, 0.8219, 0.6417], ["O", 0.7962, 0.1787, 0.9625], ["O", 0.0283, 0.7623, 0.6938], ["O", 0.0348, 0.7794, 0.751], ["O", 0.7839, 0.9202, 0.7335], ["O", 0.1588, 0.5604, 0.7472], ["O", 0.1184, 0.7437, 0.8686], ["O", 0.7513, 0.7263, 0.6936], ["Ta", 0.3283, 0.6671, 0.7698], ["O", 0.2713, 0.4193, 0.8635], ["O", 0.2723, 0.8068, 0.7561], ["O", 0.7248, 0.8667, 0.8986], ["O", 0.8587, 0.685, 0.6413], ["O", 0.7725, 0.379, 0.8384], ["O", 0.0216, 0.0801, 0.9614], ["O", 0.807, 0.3844, 0.917], ["O", 0.9442, 0.8863, 0.9241], ["O", 0.7487, 0.1222, 0.8108], ["O", 0.1883, 0.8261, 0.6407], ["Ta", 0.1143, 0.0997, 0.9274], ["O", 0.5014, 0.9992, 0.647], ["O", 0.1831, 0.1451, 0.8477], ["O", 0.0244, 0.2374, 0.6852], ["O", 0.4754, 0.5006, 0.9608], ["O", 0.2657, 0.2889, 0.9198], ["O", 0.8143, 0.6406, 0.957], ["O", 0.8096, 0.6588, 0.8267], ["O", 0.0487, 0.2677, 0.8214], ["O", 0.3203, 0.973, 0.6919], ["O", 0.624, 0.5998, 0.746], ["Ge", 0.5165, 0.6813, 0.6557], ["O", 0.3241, 0.8366, 0.9157], ["Ta", 0.6839, 0.2083, 0.9365], ["Ta", 0.3506, 0.0045, 0.9352], ["Ta", 0.3284, 0.1719, 0.8216], ["O", 0.8259, 0.1819, 0.6399], ["O", 0.0439, 0.939, 0.7983], ["O", 0.5748, 0.7443, 0.8429], ["O", 0.2809, 0.1678, 0.6413], ["Ta", 0.9139, 0.8035, 0.6729], ["O", 0.8108, 0.6602, 0.8982], ["Ta", 0.8657, 0.0795, 0.7095], ["O", 0.2795, 0.1071, 0.9586], ["O", 0.6961, 0.284, 0.7512], ["O", 0.3221, 0.6474, 0.9617]]}, "definitions": "The barrier for holes is the channel's valence edge less the insulator's, and that for electrons is the insulator's conduction edge less the channel's. By our own rule, the glass's valence edge passes over one filled level for every 20 anions, which in oxides usually puts it 0.2 to 0.7 eV under the highest, and with nitrogen can put it further. Its conduction edge passes over up to as many empty levels that are spread over fewer than ten atoms.", "run_times": ["r²SCAN and HSE06 on the channel's crystal (4 atoms): 11 s on 16 vCPUs (Intel Xeon).", "melt, quench and vibrations of the glass with PET-MAD, 6 runs (100 atoms): 2,168 to 2,248 s each on 4 vCPUs (AMD EPYC).", "r²SCAN relaxation of the glass in the DFT code, 6 runs (100 atoms): 132 to 803 s each on 16 vCPUs (AMD EPYC, Intel Xeon).", "levels of the glass in the DFT code, once with HSE06 and twice with dielectric-dependent PBE0, 6 runs (100 atoms): 270 to 568 s each on 16 vCPUs (AMD EPYC, Intel Xeon).", "melt and quench of the insulator on the channel with PET-MAD, 10 runs (284 atoms): 1,130 to 1,879 s each on 16 vCPUs (AMD EPYC).", "r²SCAN relaxation of the stack in the DFT code, 10 runs (374 atoms): 393 to 1,088 s each on 16 vCPUs (AMD EPYC, Intel Xeon)."]}